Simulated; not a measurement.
{"formula": "Na2OsO4", "space_group": "P-62m", "property": "large polarons", "method": {"name": "r²SCAN, by Fröhlich's model and Feynman's solution of it, from the band masses, the Born charges and the vibrations at Γ", "program": "dft", "known_error": "In our tests on six simple semiconductors and halides, the electrons' coupling lay within 20% of the value that follows from measurements in five (listed by Devreese, arXiv:cond-mat/0004497) and was half of it in CuCl (whose measured phonon we took from memory), and holes, edges of d or f bands and compounds of Pb, Bi or Po weren't tested."}, "notes": ["The values leave out spin–orbit coupling.", "The remaining notes are on the crystal's structure and ground state.", "A real form can lie above another if it is made at high pressure or temperature. DFT can also misrank two forms, as r²SCAN puts rutile above anatase, and hcp Co above bcc."], "caution": "Some of these results are doubtful; see the notes after them.", "structure": {"cell": {"a": 9.495, "c": 3.159}, "sites": [["Na", "1a", 0, 0, 0], ["Na", "2d", "1/3", "2/3", 0.5], ["Na", "3g", 0.3049, 0, 0.5], ["Os", "3f", 0.6703, 0, 0], ["O", "3g", 0.5425, 0, 0.5], ["O", "3g", 0.8064, 0, 0.5], ["O", "6j", 0.2159, 0.4325, 0]], "relaxed_in": "r²SCAN", "starting_structure": "a calculated one from the Materials Project"}, "values": {"electron_frohlich_coupling": null, "electron_polaron_binding_meV": null, "electron_polaron_mass_m_e": null, "hole_frohlich_coupling": null, "hole_polaron_binding_meV": null, "hole_polaron_mass_m_e": null, "mean_longitudinal_polar_phonon_meV": null}, "ground_state": {"method": "r²SCAN", "program": "dft", "energy_above_hull_meV_per_atom": 10, "magnetic_order": "none"}, "notes_on_the_results": {"notes": ["A vibration at Γ is imaginary, at 134i cm⁻¹, so the crystal would distort. That vibration's kinetic energy is 55% O, 31% Os and 13% Na. The model can't be solved with that vibration. ε∞, which doesn't depend on the vibrations, is 4.66.", "The remaining notes are on the crystal's structure and ground state.", "The crystal lies 10 meV per atom above another structure of this formula, one built by analogy with a form of Na₂UO₄, in space group Pba2.", "At its size, the gap in r²SCAN is typically 20 to 40% too narrow, by our tests, and can be under half the real one."]}, "run_times": {"this_property": ["r²SCAN DFPT Γ-point phonons, permittivity and Born charges with their ground state (21 atoms, 192 k-points, further k-points of its own for the field's response): 3.9 min on 16 vCPUs (Intel Xeon).", "r²SCAN single point with band energies, 2 runs (21 atoms, 160 k-points): 13 s (bands at 43 k-points) and 20 s (bands at 49 k-points) on 16 vCPUs (Intel Xeon).", "r²SCAN single point with band energies (21 atoms, 160 k-points, bands at 1 k-point): 24 s on 4 vCPUs (Intel Xeon).", "Together these used 72 vCPU-minutes."]}}